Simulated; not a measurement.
{"material": "amorphous Hf₆₃La₃₇ oxide", "family": "amorphous high-κ oxides", "design": {"base": "Hf", "second": "La", "second_percent": 37, "third": null, "third_percent": 0, "fourth": null, "fourth_percent": 0, "nitrogen": 0}, "nominal_atomic_percent": {"Hf": 22.38, "La": 13.14, "O": 64.48}, "method": "One cell of this glass, which learned potentials quenched from the melt and DFT then relaxed. One cell's values scatter about the glass's. Springs kept the hot anions from pairing. So fast a quench leaves more disorder than a real glass has, and the composition may really crystallise or unmix. VASP then calculated the cells in r²SCAN+rVV10 at one k-point, without spin. A cell counts as relaxed if no force is over 0.15 eV/Å. A learned potential proposes how the ions follow a strain or a field, and directions in which it slides are pinned. That can leave one cell's modulus a fifth too high. The moduli are Voigt's averages, an upper bound. Neighbours are counted within 1.32 times the cation's usual distance to its three nearest anions, and their means are over the cations. The mean bond length averages each kind of bond's median. The formation energy is from the elements' crystals and molecules, whose runs had their own cutoff and k-meshes, with no correction. The electrons' responses are plain r²SCAN's. The spectrum is of independent electrons on a finer mesh, with the empty bands raised by HSE06's shift. Tauc's line is fitted where α is 30,000 to 200,000 per cm, and no gap is given where it ends well below the cells' lowest transitions. The index is at 633 nm, from ε∞ in a finite field, with that spectrum's dispersion.", "check_against_measurements": {"summary": "Against measurements on dense films and bulk glasses of oxides and oxynitrides, this method's mean error, and its root-mean-square error in a change, were: density 1% low and 5% (45 cases); Young's modulus 18% low and 21% (29 cases); index 1% high and 3% (34 cases); dielectric constant κ 3% low and 37% (76 cases); Tauc gap 13% low and 23% (31 cases, and 1 with no value). Over amorphous materials of all sorts, they were 1% high and 2% for 50 bond lengths, and 1% high and 13% for 53 coordination numbers. No formation energy or thermal conductivity was compared.", "properties": {"density": {"bar": "met", "least_change_taken_as_resolved": "12%"}, "Young's modulus": {"bar": "missed, with an error in a change of 21% (23% among films), against a bar of 11% and 64% for predicting no change", "least_change_taken_as_resolved": "26%"}, "refractive index": {"bar": "missed, with an error in a change of 4.1% among films, against a bar of 3.5% and 19% for predicting no change", "least_change_taken_as_resolved": "7%"}, "dielectric constant κ": {"bar": "missed, with an error in a change of 37% (45% among films), against a bar of 15% and 90% for predicting no change", "least_change_taken_as_resolved": "57%"}, "Tauc gap": {"bar": "missed, with an error in a change of 23%, against a bar of 9% and 39% for predicting no change", "least_change_taken_as_resolved": "26%"}, "mean bond length": {"bar": "missed, with an error in a change of 2.7% among films, against a bar of 2% and 22% for predicting no change", "least_change_taken_as_resolved": "4%"}, "mean coordination number": {"bar": "missed, with an error in a change of 13% (15% among films), against a bar of 10% and 69% for predicting no change", "least_change_taken_as_resolved": "17%"}}}, "known_limit": "In the comparison with measurements, five of nine films with much La or Zr had a calculated κ of 1.6 to 1.8 times the measured one, though two of LaLuO₃ had a third too little. So a rise in κ that comes from adding either may not be real.", "atoms_in_the_cell": {"Hf": 22, "La": 12, "O": 62}, "density_g_per_cm3": 8.435, "youngs_modulus_gpa": 132.263, "mean_coordination": 6.647, "mean_bond_length_angstrom": 2.268, "formation_energy_ev_per_atom": -3.786, "static_dielectric_constant": 22.616, "refractive_index": 2.097, "tauc_gap_ev": 5.464, "bulk_modulus_gpa": 123.139, "shear_modulus_gpa": 50.062, "electronic_dielectric_constant": 4.271, "hse06_gap_between_levels_at_gamma_ev": 5.129, "failures": [], "structure_from_the_learned_potential": {"cubic_cell_side_angstrom": 10.926, "positions_angstrom": {"Hf": [[5.655, 0.682, 3.001], [4.564, 7.965, 4.37], [6.336, 7.916, 1.727], [7.949, 3.403, 1.368], [5.109, 9.191, 9.329], [8.867, 0.84, 3.473], [2.284, 10.605, 4.501], [10.907, 4.284, 2.59], [2.303, 5.836, 4.649], [10.758, 10.117, 6.374], [8.219, 10.739, 8.045], [3.165, 2.64, 3.786], [1.833, 6.305, 0.421], [1.828, 3.508, 9.924], [6.192, 6.43, 7.001], [0.172, 8.876, 10.008], [8.005, 10.595, 0.374], [8.329, 5.83, 3.848], [5.199, 4.739, 2.273], [9.149, 2.721, 9.252], [4.956, 0.228, 6.384], [7.97, 8.976, 5.031]], "La": [[3.697, 3.449, 7.075], [7.311, 3.072, 6.098], [2.435, 7.561, 7.712], [5.248, 1.776, 10.31], [0.568, 1.189, 1.186], [2.261, 0.412, 8.811], [0.093, 2.806, 6.095], [8.822, 6.509, 10.709], [9.722, 6.272, 7.054], [3.222, 9.585, 1.228], [0.055, 8.27, 3.23], [5.064, 5.547, 10.016]], "O": [[3.513, 0.573, 2.995], [7.26, 10.511, 3.836], [0.756, 0.697, 5.364], [7.057, 4.361, 3.107], [10.022, 0.732, 7.551], [9.455, 3.864, 7.578], [6.587, 6.105, 0.864], [6.083, 0.081, 1.093], [2.202, 5.555, 9.505], [5.687, 4.571, 7.478], [7.593, 6.62, 8.366], [9.026, 1.981, 5.077], [9.697, 10.055, 4.504], [0.8, 4.539, 0.593], [3.891, 9.754, 7.782], [8.093, 1.719, 10.833], [7.334, 1.799, 2.581], [7.839, 8.579, 0.575], [2.207, 8.034, 10.262], [1.711, 2.771, 8.032], [6.026, 3.665, 0.577], [1.145, 6.256, 6.256], [7.645, 1.792, 8.14], [0.88, 9.456, 8.108], [9.73, 2.565, 2.228], [9.361, 10.071, 9.775], [0.016, 2.344, 10.011], [5.103, 9.224, 2.783], [2.565, 1.925, 10.861], [9.179, 5.235, 1.927], [3.201, 1.396, 5.49], [7.564, 5.451, 5.711], [2.745, 7.704, 3.596], [4.87, 7.32, 8.386], [4.064, 9.807, 5.155], [1.1, 5.93, 2.946], [1.323, 10.149, 2.759], [6.819, 10.406, 6.591], [0.101, 7.64, 0.821], [7.887, 7.778, 3.181], [3.814, 4.611, 3.773], [1.285, 9.066, 5.424], [1.238, 10.418, 10.75], [4.003, 10.602, 10.238], [9.019, 9.145, 6.908], [4.962, 8.195, 0.143], [10.473, 7.162, 9.083], [4.575, 1.442, 7.927], [3.895, 6.579, 5.837], [9.409, 7.351, 4.987], [9.472, 10.755, 1.75], [1.418, 2.773, 2.864], [5.727, 1.578, 5.031], [9.966, 4.657, 4.386], [3.647, 5.612, 1.026], [4.779, 2.649, 2.556], [3.919, 3.617, 9.447], [8.581, 4.207, 10.419], [2.058, 3.857, 5.271], [6.741, 10.344, 9.441], [6.303, 7.934, 5.595], [5.48, 6.617, 3.16]]}}, "structure_relaxed_by_dft": {"cubic_cell_side_angstrom": 10.904, "positions_angstrom": {"Hf": [[5.644, 0.685, 2.991], [4.566, 7.936, 4.362], [6.319, 7.891, 1.711], [7.932, 3.396, 1.351], [5.072, 9.177, 9.298], [8.843, 0.848, 3.45], [2.283, 10.555, 4.496], [10.871, 4.28, 2.582], [2.296, 5.832, 4.623], [10.738, 10.091, 6.372], [8.192, 10.702, 8.023], [3.159, 2.623, 3.78], [1.82, 6.295, 0.481], [1.836, 3.522, 9.913], [6.184, 6.423, 6.989], [0.173, 8.861, 9.993], [7.99, 10.559, 0.375], [8.297, 5.833, 3.82], [5.199, 4.717, 2.277], [9.14, 2.692, 9.225], [4.935, 0.231, 6.366], [7.941, 8.981, 5.024]], "La": [[3.7, 3.441, 7.052], [7.309, 3.073, 6.092], [2.398, 7.523, 7.718], [5.25, 1.772, 10.279], [0.581, 1.195, 1.185], [2.235, 0.438, 8.781], [0.103, 2.812, 6.074], [8.806, 6.493, 10.643], [9.703, 6.261, 7.002], [3.226, 9.584, 1.231], [10.878, 8.294, 3.181], [5.037, 5.552, 10.006]], "O": [[3.501, 0.577, 2.991], [7.232, 10.503, 3.83], [0.793, 0.683, 5.406], [7.057, 4.325, 3.103], [10.0, 0.732, 7.556], [9.435, 3.852, 7.559], [6.574, 6.072, 0.87], [6.061, 0.05, 1.084], [2.219, 5.561, 9.523], [5.683, 4.562, 7.461], [7.57, 6.622, 8.369], [9.019, 1.972, 5.061], [9.669, 10.064, 4.509], [0.79, 4.525, 0.599], [3.86, 9.742, 7.738], [8.08, 1.698, 10.805], [7.313, 1.784, 2.541], [7.833, 8.546, 0.581], [2.201, 8.025, 10.299], [1.7, 2.775, 8.02], [6.015, 3.653, 0.575], [1.139, 6.2, 6.25], [7.612, 1.776, 8.137], [0.885, 9.44, 8.102], [9.702, 2.558, 2.228], [9.335, 10.033, 9.75], [0.03, 2.338, 10.0], [5.096, 9.189, 2.778], [2.57, 1.936, 10.859], [9.154, 5.236, 1.921], [3.21, 1.37, 5.496], [7.541, 5.461, 5.691], [2.752, 7.702, 3.563], [4.84, 7.308, 8.356], [4.08, 9.782, 5.125], [1.105, 5.931, 2.9], [1.304, 10.147, 2.756], [6.812, 10.389, 6.55], [0.053, 7.623, 0.812], [7.884, 7.792, 3.168], [3.801, 4.603, 3.764], [1.275, 9.022, 5.422], [1.229, 10.403, 10.724], [3.982, 10.585, 10.202], [8.999, 9.112, 6.894], [4.966, 8.171, 0.131], [10.495, 7.143, 9.029], [4.574, 1.438, 7.92], [3.872, 6.554, 5.815], [9.397, 7.35, 4.954], [9.46, 10.709, 1.753], [1.391, 2.764, 2.888], [5.713, 1.605, 5.024], [9.953, 4.67, 4.382], [3.643, 5.604, 1.063], [4.774, 2.641, 2.548], [3.912, 3.62, 9.432], [8.585, 4.189, 10.393], [2.082, 3.843, 5.263], [6.724, 10.284, 9.418], [6.291, 7.928, 5.594], [5.524, 6.588, 3.18]]}}, "run_times": ["melt and quench on the learned potential PET-MAD-S 1.6 (with VASP's single points, to correct its pressure), 4 runs (96 to 104 atoms): 7,041 to 9,877 s each on 4 vCPUs (AMD EPYC).", "r²SCAN+rVV10 relaxation in VASP, 6 runs (96 to 104 atoms): 452 to 1,017 s each on 16 vCPUs (AMD EPYC, Intel Xeon).", "r²SCAN response to a field in VASP, 4 runs (96 to 104 atoms): 1,538 to 3,957 s each on 16 vCPUs (AMD EPYC, Intel Xeon).", "r²SCAN+rVV10 force constants in VASP, 4 runs (96 to 104 atoms): 1,028 to 1,432 s each on 16 vCPUs (AMD EPYC, Intel Xeon).", "r²SCAN+rVV10 elastic constants in VASP, 6 runs (96 to 104 atoms): 1,562 to 4,080 s each on 16 vCPUs (AMD EPYC, Intel Xeon).", "HSE06 levels in VASP, 4 runs (96 to 104 atoms): 361 to 638 s each on 16 vCPUs (AMD EPYC, Intel Xeon).", "r²SCAN optical spectrum in VASP, 4 runs (96 to 104 atoms): 696 to 1,396 s each on 16 vCPUs (AMD EPYC, Intel Xeon).", "melt and quench on the learned potential PET-MAD-S 1.6, 2 runs (96 to 104 atoms): 5,240 to 7,684 s each on 4 vCPUs (AMD EPYC).", "r²SCAN response to a field in VASP (again, by damped steps, as the Born charges had missed their sum rule) (96 atoms): 2,669 s on 16 vCPUs (AMD EPYC)."]}